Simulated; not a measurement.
{"formula": "Ac2NI2Cl", "space_group": "Ibam", "property": "lattice thermal conductivity", "of": {"temperature_K": 600}, "method": {"name": "the phonons' Boltzmann equation with three-phonon, four-phonon and isotope scattering, and wave-like tunnelling between branches, on forces from r²SCAN+rVV10", "program": "The DFT code, phono3py 4.13 and FourPhonon 1.3, with our own scripts for the force constants", "known_error": "In our test of r²SCAN near 300 K on 7 crystals with such strongly damped phonons, it was typically a factor of 1.4 from the measured value, and mostly too low."}, "notes": ["The crystal is taken as perfectly ordered, and any mixing of its elements on one kind of site, as in a solid solution, would usually lower the conductivity, and greatly if their masses differ widely.", "The conductivity is a mean over directions, for the perfect lattice as it is at 0 K, whether or not that survives to this temperature.", "The force constants were fitted to the forces in 118 randomly displaced supercells, with Born charges found by perturbation theory with r²SCAN.", "The strongest bonds set the cubic forces' share, which says little of a loosely held atom.", "The carriers' medians are weighted by the heat that each mode carries, and that of the free path needn't be the product of the other two. These medians follow whichever modes still carry the heat, so more scattering can raise them.", "The carriers' speed along a direction is only its part that way, and the figures that name no direction are of the mean.", "Branches are counted from the lowest at each wavevector.", "The phonons' mesh has 810 wavevectors, and a listed mode's share of the heat is that of all its equivalent wavevectors together. The modes nearest Γ also stand for the longer waves that the mesh misses, so their shares, and those of the lowest frequencies, depend on the mesh.", "Tunnelling between branches is in the conductivity, and is left out of the shares of the heat and of the medians.", "Ac is taken as one isotope, and the defects that radioactive decay leaves in a real crystal, which lower its conductivity, are left out.", "Wavevectors q are in the reciprocal axes of the conventional cell. After ≡ comes the shortest equivalent one.", "The vibrations are calculated without spin–orbit coupling, which can shift them with such heavy atoms.", "The remaining notes are on the crystal's structure and ground state.", "The gap of a halide in r²SCAN+rVV10 is typically 25 to 35% too narrow, by our tests.", "With spin–orbit coupling a gap in r²SCAN+rVV10 is usually too narrow, so it needn't be nearer the real one than the gap without."], "caution": "Some of these results are doubtful; see the notes after them.", "values": {"conductivity_W_per_m_K": 0.82, "conductivity_by_axis_W_per_m_K": {"a": 0.6, "b": 0.39, "c": 1.5}, "isotopically_pure_conductivity_W_per_m_K": 0.83, "conductivity_in_100_nm_grains_W_per_m_K": 0.74, "conductivity_by_axis_within_one_100_nm_grain_W_per_m_K": {"a": 0.52, "b": 0.35, "c": 1.4}, "frequency_below_which_heat_is_carried_in_100_nm_grains_cm-1": {"50%": 50, "90%": 381}, "percent_of_heat_by_the_lowest_three_branches_in_100_nm_grains": 48, "lattice_thermal_diffusivity_mm2_per_s": 0.61, "isochoric_heat_capacity_MJ_per_m3_K": 1.34, "heat_carriers": {"median_free_path_nm": 3.6, "median_speed_km_per_s": 1.7, "median_lifetime_ps": 3.1, "percent_of_heat_capacity_that_carries_half_the_heat": 4.1}, "heat_carriers_along_the_best_direction": {"median_speed_km_per_s": 1.6, "median_lifetime_ps": 2.6, "percent_of_heat_capacity_that_carries_half_the_heat": 3.6}, "heat_carriers_along_the_worst_direction": {"median_speed_km_per_s": 1.1, "median_lifetime_ps": 5.1, "percent_of_heat_capacity_that_carries_half_the_heat": 0.54}, "frequency_below_which_heat_is_carried_cm-1": {"50%": 43, "90%": 361}, "percent_of_heat_by_frequency_cm-1": {"0 to 50": 55, "50 to 100": 19, "100 to 150": 4, "150 to 200": 5, "200 to 250": 4, "250 to 300": 0, "300 to 350": 1, "350 to 400": 5, "400 to 450": 2, "over 450": 4}, "percent_of_heat_by_branch": {"1": 20, "2": 16, "3": 17, "4": 3, "5": 2, "6": 1, "7 to 36": 40}, "modes_that_carry_the_most_heat": [{"branch": 1, "at": "q = (1/9, 0, 0)", "equivalent_wavevectors": 2, "frequency_cm-1": 9, "speed_km_per_s": 1.7, "lifetime_ps": 94, "percent_of_heat": 2.3}, {"branch": 1, "at": "q = (0, 0, 1/9)", "equivalent_wavevectors": 2, "frequency_cm-1": 10, "speed_km_per_s": 1.8, "lifetime_ps": 72, "percent_of_heat": 2.0}, {"branch": 3, "at": "q = (1/9, 1/5, 1/9)", "equivalent_wavevectors": 8, "frequency_cm-1": 28, "speed_km_per_s": 3.1, "lifetime_ps": 7.4, "percent_of_heat": 1.7}, {"branch": 3, "at": "q = (1/9, 0, 1/9)", "equivalent_wavevectors": 4, "frequency_cm-1": 25, "speed_km_per_s": 3.3, "lifetime_ps": 9.4, "percent_of_heat": 1.4}, {"branch": 3, "at": "q = (0, 0, 1/9)", "equivalent_wavevectors": 2, "frequency_cm-1": 22, "speed_km_per_s": 3.7, "lifetime_ps": 11, "percent_of_heat": 1.3}, {"branch": 3, "at": "q = (1/9, 0, 0)", "equivalent_wavevectors": 2, "frequency_cm-1": 14, "speed_km_per_s": 2.5, "lifetime_ps": 24, "percent_of_heat": 1.2}, {"branch": 3, "at": "q = (0, 1/5, 1/9)", "equivalent_wavevectors": 4, "frequency_cm-1": 25, "speed_km_per_s": 3.5, "lifetime_ps": 6.7, "percent_of_heat": 1.1}, {"branch": 2, "at": "q = (0, 1/5, 1/9)", "equivalent_wavevectors": 4, "frequency_cm-1": 12, "speed_km_per_s": 1.7, "lifetime_ps": 28, "percent_of_heat": 1.1}], "heat_capacity_weighted_anharmonic_linewidth_percent_of_frequency": 4.6, "cubic_forces_at_classical_thermal_displacements_percent_of_harmonic": 22, "four_phonon_percent_of_heat_carrying_phonons_scattering": 13, "tunnelling_percent_of_conductivity": 17}, "structure": {"cell": {"a": 6.93, "b": 16.162, "c": 6.505}, "sites": [["Ac", "8j", 0.183, 0.0842, 0], ["N", "4a", 0, 0, 0.25], ["I", "8j", 0.2549, 0.8163, 0], ["Cl", "4b", 0.5, 0, 0.25]], "relaxed_in": "r²SCAN+rVV10", "starting_structure": "a calculated one from the Alexandria database"}, "ground_state": {"method": "r²SCAN+rVV10", "program": "dft", "energy_above_hull_meV_per_atom": 0, "magnetic_order": "none"}, "notes_on_the_results": {"notes": ["The conductivity would be 14% higher without four-phonon scattering, and 1% lower in the relaxation-time approximation.", "Our own correction for the longest sound waves, which phono3py's mesh samples poorly, gives 7% of the conductivity.", "The grains' walls are taken to scatter every phonon. The conductivity in grains includes 0.14 W/(m K) of tunnelling, which was calculated again with the walls' scattering added to the modes' widths. The values by axis within one grain include tunnelling.", "Tunnelling isn't calculated again for the mean values without four-phonon scattering and with one isotope of each element, but is held at 0.14 W/(m K).", "By the fitted force constants, the lowest optical mode at Γ is 52 cm⁻¹, with 63% of its kinetic energy on I and 36% on Ac; and the lowest mode of the waves that double the cell, at the zone-boundary point q = (0, 0, 1) ≡ (0, 1, 0), is 26 cm⁻¹, moving the atoms mostly along a, with 80% of its kinetic energy on Ac and 13% on I. Under 40 cm⁻¹ the fit can be off by tens of cm⁻¹, and can hide a weak instability. A mode can be low because its atoms are heavy, so these shares needn't show which atom is held most loosely.", "At 600 K its phonons are strongly damped. Heat then also shifts their frequencies, which is left out, and can change the value by a third or more.", "A separate calculation of its harmonic spectrum, by frozen waves, found no imaginary mode at its own wavevectors."]}, "run_times": {"this_property": ["Drawing of randomly displaced supercells: 2 s on 4 vCPUs (AMD EPYC).", "r²SCAN+rVV10 single point, 94 runs: from 35 s (48 atoms, 2 k-points) to 5.6 min (60 atoms, 4 k-points) on 16 vCPUs, summing to 3.2 h.", "r²SCAN+rVV10 single point, 28 runs (36 atoms): from 3.8 min to 5.5 min (both of those: 4 k-points) on 4 vCPUs (Intel Xeon), summing to 2.2 h.", "r²SCAN DFPT permittivity and Born charges with their ground state (12 atoms, 32 k-points, 240-point k-mesh for the field's response in a reduced basis): 5.1 min on 16 vCPUs (AMD EPYC).", "phono3py and FourPhonon, phonon Boltzmann transport with three-phonon scattering and randomly sampled four-phonon processes, after a fit of force constants to given forces (12 atoms, 810 three-phonon q-points): 4.5 min on 16 vCPUs (AMD EPYC).", "Together these used 63 vCPU-hours."]}}